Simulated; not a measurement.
{"fragment": "Al(N(CH3)2)F2", "formula": "AlC2H6NF2", "face": "IrAl(110)", "about": "Part of a network of reactions for the thermal atomic layer deposition of IrAl on itself. The slab was cut from the crystal at rev-vdW-DF2's lattice (a = 3.006 Å), and is 6.5 Å thick, with its lowest 50% of atoms held and Al and Ir outermost. In rev-vdW-DF2 it had the lowest surface energy, by only 1 to 3%, of 8 endings of 5 low-index faces that aren't polar, each in its smallest cell, at chemical potentials midway between those of the film's equilibria with its two neighbouring solids. In rev-vdW-DF2's tests of this slab with Cl, CO and an adatom, a finer k-mesh than the energies' moved an energy of adsorption by up to 0.04 eV (2.2%), a wider cell (where the site was the same) by 0.02 eV (1.0%), and more held layers by 0.08 eV (4.1%), where the percentages are of those energies' mean size.", "method": "Plane-wave PAW DFT. rev-vdW-DF2 made the structures and vibrations, from starts that learned potentials proposed, and r²SCAN+rVV10, optB88-vdW and RPBE are single points on those structures. optB88-vdW is close kin to rev-vdW-DF2, so their agreement shows little, and RPBE has no dispersion, so it binds large fragments too weakly. A star marks what is adsorbed. Each fragment is alone in its cell on a clean face, where a film that grows is crowded and rough. Energies are electronic, with no zero-point energy unless they say so. The slab is Al32Ir32, with its lowest 32 atoms held, in a cell of 1.02 nm² by 25 Å, with a dipole correction. Its k-mesh is 2×2 shifted for structures and 3×3 for energies, which are extrapolated from a Gaussian smearing of 0.2 eV. Each energy had a search for lower electronic states. rev-vdW-DF2's also tested for a magnet, and the other methods have spin only where it found one. Free molecules and solids were relaxed in rev-vdW-DF2 too, in cells and meshes of their own, and each method has one cutoff for them and the slab. Atoms count as bonded within 1.22 times the sum of their covalent radii plus 0.1 Å, and hollows of different stacking aren't told apart. Wavenumbers are with the slab held still, so by the reduced mass the stretch of a bond to one of its atoms is too low, by up to about half where that atom is much the lighter.", "search": "The learned potential PET-MAD relaxed 112 starts, which were made by docking it at random sites. It then tried 96 changes to the lowest. Another learned potential relaxed 144 more starts. DFT relaxed 4 of the proposed structures.", "known_errors": ["Against 9 binding energies of H, O and small molecules on Ru, Rh and Ir, derived from measurements, the mean absolute error was 0.33 eV (29% of the mean size) in rev-vdW-DF2, 0.49 (43%) in r²SCAN+rVV10, 0.33 (29%) in optB88-vdW and 0.29 (25%) in RPBE. In rev-vdW-DF2, all of them were too strong. RPBE's error is mostly that of NH₃ and two alkanes, which it binds too weakly or not at all. In rev-vdW-DF2, 7 differences between them of over 0.2 eV (0.61 on average) were 25% off, and 100% had the right sign. So rev-vdW-DF2 missed our pass mark (0.2 eV and 25%, with differences under 50% off and 85% right in sign). Trends between faces are barely tested. No measured case had a halogen, a precursor or a large ligand, or was on Mo or a compound.", "In all 26 whole reactions that were checked against tabulated enthalpies (of metal halides, carbonyls and RuO₄), all four methods put the way from the gaseous precursor to the film too far uphill, by a mean 1.6 to 1.9 eV a molecule (47% to 57% of the mean size). Their spread doesn't show this error, and how it's shared among the steps is unknown.", "A random 75 early fragments were searched again, about three times as hard and from another seed. In rev-vdW-DF2 that found a state over 0.1 eV lower (3% of a mean formation energy) in 6 of them, by at most 0.8 eV. The larger ones among them had had about 50 to 65 starts on PET-MAD, where later ones have 112."], "first_starts_that_became_something_else_on_PET-MAD": {"Al(N(CH3)2)F* + F*": 1}, "adsorption_energy_eV": {"reaction": "Al(N(CH3)2)F2(g) → Al(N(CH3)2)F2*", "rev-vdW-DF2": -2.62, "r²SCAN+rVV10": -2.9, "optB88-vdW": -2.73, "RPBE": -1.47, "range": "1.43 eV, 59% of their mean size (0.28 eV without RPBE)", "signs": "agree"}, "formation_energy_eV": {"reaction": "Al(solid) + 2 CH4(g) + NH3(g) + 2 HF(g) → Al(N(CH3)2)F2* + 3.5 H2(g)", "rev-vdW-DF2": -3.6, "r²SCAN+rVV10": -3.69, "optB88-vdW": -4.06, "RPBE": -1.87, "range": "2.19 eV, 66% of their mean size (0.46 eV without RPBE)", "signs": "agree"}, "desorption": {"about": "Whole, by detailed balance with an ideal gas, assuming that every collision sticks with no barrier, on 15 sites a nm². It may react sooner. The adsorbate's atoms vibrate harmonically on a rigid slab, with imaginary modes and those under 50 cm⁻¹ raised to that, which understates the entropy of what is loosely bound.", "°C": [200, 300, 400], "rev-vdW-DF2_zero_point_change_on_adsorbing_eV": 0.03, "free_energy_of_adsorption_at_10_Pa_eV": {"rev-vdW-DF2": [-1.16, -0.87, -0.58], "r²SCAN+rVV10": [-1.45, -1.16, -0.87], "optB88-vdW": [-1.28, -0.99, -0.7], "RPBE": [-0.02, 0.28, 0.56]}, "log10_rate_constant_per_s": {"rev-vdW-DF2": [-8.5, -3.8, -0.5], "r²SCAN+rVV10": [-11.5, -6.3, -2.7], "optB88-vdW": [-9.7, -4.8, -1.4], "RPBE": [3.7, 6.3, 8.0], "range": [15.2, 12.6, 10.7], "range_without_RPBE": [3.0, 2.5, 2.2]}}, "in_rev-vdW-DF2": {"bonded": "Al to 2 Al and 1 Ir; N to 1 Al; F to 1 Al", "bonds_to_the_slab_Å": {"Al1–Ir(s)": [2.47], "Al1–Al(s)": [2.84, 2.85], "N6–Al(s)": [2.02], "F12–Al(s)": [1.91]}, "own_bonds_Å": {"Al1–N6": 1.95, "C2–N6": 1.48, "N6–C7": 1.48, "Al1–F11": 1.67, "Al1–F12": 1.82}, "bader_charge_e": -0.27, "bader_charges_e": {"Al1": 2.38, "C2": 0.29, "N6": -1.48, "C7": 0.29, "F11": -0.88, "F12": -0.94}, "work_function_eV": {"clean": 5.22, "with_it": 5.2}, "d_band_centre_of_the_bonded_atoms_when_clean_eV": -1.69, "largest_move_of_a_slab_atom_Å": 0.38, "wavenumbers_cm-1": "71 82 92 130 151 180 193 214 237 258 278 290 328 368 464 496 522 800 887 1020 1078 1091 1141 1208 1383 1410 1412 1432 1437 1453 2884 2907 2946 2967 2972 2999", "poses_and_their_eV_above_it_on_the_structures_mesh": [["Al to 2 Al and 1 Ir; N to 1 Al; F to 1 Al", 0.0], ["Al to 1 Al and 2 Ir; N to 1 Ir; F to 1 Al", 0.11], ["Al to 2 Al and 1 Ir; N to 1 Al; F to 1 Al", 0.11]], "structure_Å": "Al1 0.00 0.00 2.18; C2 2.02 1.82 3.01; H3 1.71 1.78 4.07; H4 1.39 2.56 2.49; H5 3.07 2.16 2.96; N6 1.88 0.49 2.38; C7 2.73 -0.48 3.12; H8 2.66 -1.48 2.66; H9 3.78 -0.16 3.08; H10 2.42 -0.55 4.17; F11 -0.88 0.41 3.53; F12 0.22 -1.80 2.11; Al(s) 0.36 -2.03 0.21; Al(s) 2.14 0.49 0.38; Ir(s) -0.50 0.47 -0.20"}, "run_times": ["a search for a fragment's poses with the learned potential PET-MAD (76 atoms): 313 s on 16 vCPUs (AMD EPYC).", "relaxations with a learned potential, and not DFT (76 atoms): 32 s on one shared H100.", "rev-vdW-DF2 relaxation of a slab, 5 runs (64 to 76 atoms): 18 to 225 s each on 16 vCPUs (AMD EPYC, Intel Xeon).", "rev-vdW-DF2 single point on a slab, with a search for lower electronic states, 3 runs (64 to 76 atoms): 13 to 202 s each on 16 vCPUs (AMD EPYC).", "r²SCAN+rVV10 single point on a slab, with a search for lower electronic states, 2 runs (64 to 76 atoms): 79 to 106 s each on 16 vCPUs (AMD EPYC).", "optB88-vdW single point on a slab, with a search for lower electronic states, 2 runs (64 to 76 atoms): 30 to 42 s each on 16 vCPUs (AMD EPYC).", "RPBE single point on a slab, with a search for lower electronic states, 2 runs (64 to 76 atoms): 19 to 55 s each on 16 vCPUs (AMD EPYC, Intel Xeon).", "rev-vdW-DF2 force constants of an adsorbate by finite differences in the DFT code, 2 runs (76 atoms): 347 to 405 s each on 16 vCPUs (AMD EPYC)."]}